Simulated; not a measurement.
{"formula": "Y2Ag2USe6", "space_group": "P-1", "property": "orbital make-up of the electronic states", "method": {"name": "r²SCAN+rVV10, with Löwdin's projections of the states", "program": "our DFT code", "known_error": "In our tests on 61 crystals, our DFT code and VASP agreed within 0.05 eV on a centre and 1 point on a share nine times in ten, but another choice of orbitals often changes a share by 10 to 60% of itself, and typically moves a centre by 0.1 eV, or by 0.3 for an early metal's d and 0.7 for a metal's p."}, "notes": ["Our DFT code projects the states on free atoms' orbitals, made orthogonal by Löwdin's method, and our own script averages over energy, so counts and shares are approximate.", "A shell's centre is the mean energy of the middle 80% of its filled states, over all its element's atoms, and its marks are the means around their 10% and 90% points. Its count includes its share of the bonds, so a formally empty shell has one too.", "In reality the 5f states of U are much changed by spin–orbit coupling and by correlation, which are left out, so their figures are only a rough guide.", "The shares of the highest filled and the lowest empty state are means over any states that are degenerate with them. Those within 0.3 eV can differ, since a flatter band nearby can outweigh that state.", "The rest of the states lies in shells that aren't named, such as most elements' outer s, or in no orbital, as between the atoms. Most metals' empty p shells aren't projected on, so their neighbours' counts and shares take in part of that weight.", "The d shells of Y and U are wide enough to take in part of the neighbours' states, so their weight in the filled states can be too high.", "These states are calculated without spin–orbit coupling, which would split Se 4p.", "The remaining notes are on the crystal's structure and ground state.", "A partly filled 5f shell has several states in r²SCAN, and a calculation can end in one that is up to 0.1 eV per atom above the lowest, with another gap and another ranking of the magnetic orders. An order of the 5f electrons can distort a crystal far more here than it really does: in our tests it strained a cubic one by 3.5%.", "The ground state's moments on uranium are the spins alone, without the orbital moments that spin–orbit coupling brings. The real moments on uranium, and their order, may be quite different, or they may vanish.", "r²SCAN puts the filled 5f levels of uranium too high and the empty ones too low, so the real gap may be much wider than r²SCAN's.", "r²SCAN+rVV10 can choose the wrong magnetic order, or give one to a crystal that really has none."], "caution": "The crystal's structure or ground state is in some doubt; see the notes after the results.", "structure": {"cell": {"a": 6.667, "b": 7.164, "c": 7.23, "alpha": 60.32, "beta": 83.2, "gamma": 77.97}, "sites": [["Ag", "2i", 0.4885, 0.8972, 0.2369], ["Y", "2i", 0.0003, 0.3325, 0.3353], ["U", "1a", 0, 0, 0], ["Se", "2i", 0.236, 0.2905, 0.995], ["Se", "2i", 0.2371, 0.6224, 0.3301], ["Se", "2i", 0.2368, 0.9567, 0.6591]], "relaxed_in": "r²SCAN+rVV10", "starting_structure": "a calculated one from the Alexandria database"}, "values": {"filled_shells": {"Ag 4d": {"electrons_per_atom": 9.8, "centre_eV": -3.85, "lower_mark_eV": -4.7, "upper_mark_eV": -2.0}, "Y 4d": {"electrons_per_atom": 1.8, "centre_eV": null, "lower_mark_eV": null, "upper_mark_eV": -1.5}, "U 6d": {"electrons_per_atom": 2.4, "centre_eV": null, "lower_mark_eV": null, "upper_mark_eV": -2.0}, "U 5f": {"electrons_per_atom": 2.9, "centre_eV": -0.63, "lower_mark_eV": -2.1, "upper_mark_eV": -0.1}, "Se 4p": {"electrons_per_atom": 4.6, "centre_eV": -2.65, "lower_mark_eV": -4.5, "upper_mark_eV": -1.2}}, "shares_within_0.3_eV_of_the_valence_band_top_percent": {"U 5f": 84, "Se 4p": 11, "Y 4d": 2, "Ag 4d": 1, "the rest": 1}, "shares_within_0.3_eV_of_the_conduction_band_bottom_percent": {"U 5f": 77, "Se 4p": 11, "Y 4d": 9, "Ag 4d": 1, "the rest": 3}, "shares_of_the_highest_filled_state_percent": {"U 5f": 77, "Se 4p": 19, "Ag 4d": 2, "Y 4d": 1, "the rest": 1}, "shares_of_the_lowest_empty_state_percent": {"U 5f": 79, "Y 4d": 13, "Se 4p": 5, "the rest": 3}, "other_spins_edge_below_the_valence_band_top_eV": 0.45, "other_spins_edge_above_the_conduction_band_bottom_eV": 0.62, "top_and_bottom_have_opposite_spins": false}, "ground_state": {"method": "r²SCAN+rVV10", "program": "our DFT code", "energy_above_hull_meV_per_atom": 36, "magnetic_order": "ferromagnetic", "kind_of_order_is_decided_in_this_method": false}, "notes_on_the_results": {"notes": ["Part of Y 4d lies far down, among the s bands, which pull its lower mark down to −11.3 eV, and can pull its centre too, which comes out at −3.54 eV, so neither is given as a value.", "Part of U 6d lies far down, among the s bands, which pull its lower mark down to −12.8 eV, and can pull its centre too, which comes out at −4.36 eV, so neither is given as a value.", "Energies are from the valence-band top, and states are counted down to −12 eV, or −17 for Y 4d, U 6d and Se 4p. A shell may have gaps between its marks, so its centre is a mean and needn't be a level. Weight in a distant band can pull a mark far out, and the centre too.", "The remaining notes are on the crystal's structure and ground state.", "The crystal's relaxation began in space group C2/m with 11 atoms in the primitive cell, and didn't keep that symmetry.", "The magnetic order is undecided, since the lowest states are too close to rank with confidence.", "The gap depends on the order: in r²SCAN+rVV10 and on the same k-points, another state, with opposed spins and no net moment, has a gap that is 0.10 eV wider."]}, "run_times": {"this_property": ["Our DFT code, r²SCAN+rVV10 single point with density of states (22 atoms, 60 k-points, 378-point k-mesh for the density of states, spin-polarised): 18 min on 32 vCPUs (Intel Xeon)."]}}